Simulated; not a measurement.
{"formula": "Ba4CaF10", "space_group": "I4/m", "property": "Seebeck coefficient against doping and temperature", "of": {"carriers": "electrons"}, "method": {"name": "Boltzmann equation at a constant relaxation time, on HSE06's bands with spin–orbit coupling, as our own script fitted them to its levels and r²SCAN's", "program": "The DFT code and BoltzTraP2 26.3.1", "known_error": "In our only tests with gaps over 1 eV in r²SCAN, on three oxides and TiCoSb, whose gaps reach 2.2 eV, it fell short of all 14 measured coefficients, typically by a third."}, "notes": ["BoltzTraP2 interpolated the bands from 67 k-points that symmetry leaves distinct, and misses further points near the edges by about 3 meV.", "Each mass is that of one parabolic band with as many electrons and the same conductivity or Seebeck coefficient.", "The values without an axis are for grains of all orientations side by side.", "While one sign of carrier conducts, the coefficient depends on how the relaxation time changes with energy, and not on its length. The second set of values has scattering in proportion to the density of states, which in doped crystals missed measurements by more, nearly always falling short, and sometimes had the wrong sign.", "The highest power factor is sought among the dopings of 10¹⁷ to 10²¹ per cm³ that give the coefficient the carriers' own sign, and leave the Fermi level within 0.5 eV of the gap.", "Doping only moves the Fermi level in the static crystal's bands, which is crude at 10²¹ per cm³. Phonon drag and polarons are left out, and whether the crystal can be so doped or so heated isn't calculated.", "The remaining notes are on the crystal's structure and ground state.", "The gap of a halide in r²SCAN is typically 25 to 35% too narrow, by our tests."], "structure": {"cell": {"a": 9.548, "c": 6.061}, "sites": [["Ba", "8h", 0.2044, 0.3981, 0], ["Ca", "2a", 0, 0, 0], ["F", "4d", 0, 0.5, 0.25], ["F", "16i", 0.0938, 0.1874, 0.2326]], "relaxed_in": "r²SCAN", "starting_structure": "a calculated one from the Alexandria database"}, "values": {"net_doping_per_cm3": [1e+18, 1e+19, 1e+20, 1e+21], "seebeck_coefficient_microvolt_per_K": {"300 K": [-411, -219, -72, -26], "600 K": [-504, -308, -136, -50], "900 K": [-570, -373, -192, -78]}, "seebeck_coefficient_with_scattering_by_density_of_states_microvolt_per_K": {"300 K": [-362, -176, -44, 51], "600 K": [-448, -254, -80, 58], "900 K": [-500, -303, -116, 37]}, "seebeck_coefficient_by_axis_microvolt_per_K": {"a": {"300 K": [-410, -219, -72, 5], "600 K": [-501, -305, -130, -4], "900 K": [-557, -360, -174, -28]}, "c": {"300 K": [-412, -220, -72, -57], "600 K": [-509, -314, -148, -92], "900 K": [-592, -396, -222, -120]}}, "conductivity_over_relaxation_time_1e18_per_ohm_m_s": {"300 K": [0.053, 0.52, 5.0, 24], "600 K": [0.05, 0.49, 4.6, 22], "900 K": [0.042, 0.41, 3.8, 19]}, "conductivity_over_relaxation_time_by_axis_1e18_per_ohm_m_s": {"a": {"300 K": [0.052, 0.51, 4.9, 18], "600 K": [0.048, 0.48, 4.4, 15], "900 K": [0.039, 0.39, 3.4, 13]}, "c": {"300 K": [0.055, 0.54, 5.2, 36], "600 K": [0.052, 0.52, 4.9, 34], "900 K": [0.047, 0.47, 4.4, 32]}}, "fermi_level_above_the_conduction_band_bottom_eV": {"300 K": [-0.06, 0.01, 0.14, 0.4], "600 K": [-0.17, -0.05, 0.12, 0.38], "900 K": [-0.32, -0.14, 0.07, 0.35]}, "conductivity_mass_in_electron_masses": {"300 K": [0.54, 0.54, 0.57, 1.2], "600 K": [0.57, 0.57, 0.61, 1.3], "900 K": [0.67, 0.68, 0.75, 1.5]}, "seebeck_mass_in_electron_masses": {"300 K": [0.53, 0.53, 0.54, 0.85], "600 K": [0.54, 0.54, 0.57, 0.85], "900 K": [0.6, 0.61, 0.65, 0.9]}, "highest_power_factor_over_relaxation_time_1e10_W_per_m_K2_s": {"300 K": 3.0, "600 K": 8.5, "900 K": 15}, "doping_at_that_power_factor_per_cm3": {"300 K": 3e+19, "600 K": 1e+20, "900 K": 2e+20}, "seebeck_coefficient_at_that_power_factor_microvolt_per_K": {"300 K": -137, "600 K": -125, "900 K": -139}, "gap_of_these_bands_eV": 8.69}, "ground_state": {"method": "r²SCAN", "program": "dft", "energy_above_hull_meV_per_atom": 31, "magnetic_order": "none"}, "notes_on_the_results": {"notes": ["The bands are r²SCAN's, corrected by a fit to HSE06's own levels at 36 k-points. Near the edges the fit misses a point that is left out of it by about 2 meV, on average.", "The bands have a gap of 8.69 eV, against a gap of 7.33 eV in r²SCAN with spin–orbit coupling.", "Within 0.3 eV of their bottom, the conduction bands have minima at Γ (one valley) and at the zone-boundary point k = (1, 0, 0) (one valley, 0.30 eV higher). Here k is in the reciprocal axes of the conventional cell. Valleys with a barrier of under 15 meV between them count as one."]}, "run_times": {"this_property": ["r²SCAN+SOC single point with band energies, 5 runs (15 atoms, 32 k-points): from 7 s (bands at 14 k-points) to 64 s (bands at 61 k-points) on 16 vCPUs, summing to 2.0 min.", "Gaussian-process model of a hybrid's correction to the bands, 3 runs: 1 to 2 s each on 4 vCPUs (AMD EPYC), summing to 5 s.", "HSE06+SOC single point with band energies, 3 runs (15 atoms, 3×3×3 k-mesh, light settings): from 1.7 min (bands at 12 k-points) to 2.2 min (bands at 9 k-points) on 16 vCPUs (Intel Xeon), summing to 6.0 min.", "BoltzTraP2, band interpolation and Boltzmann transport (15 atoms, 29 bands, 67 irreducible k-points): 9 s on 4 vCPUs (AMD EPYC).", "BoltzTraP2, band interpolation and search for valleys (15 atoms, 29 bands, 67 irreducible k-points): 3 s on 4 vCPUs (AMD EPYC).", "Together these used 2.1 vCPU-hours."]}}